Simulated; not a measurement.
{"title": "A matched pair for the selective deposition of Co: CoCp₂, with aniline as the inhibitor, on Cu(111) and on SiO₂", "precursor": "CoCp₂ [bis(cyclopentadienyl)cobalt]", "inhibitor": "aniline", "co-reactant": "H₂ [hydrogen]", "series": ["Selective deposition: each precursor, after aniline, on two surfaces. The first is bare Cu(111), and the second is amorphous SiO₂ with 4.1 OH per nm²", "Selective deposition: CoCp₂ [bis(cyclopentadienyl)cobalt], after each inhibitor, on two surfaces. The first is bare Cu(111), and the second is amorphous SiO₂ with 4.1 OH per nm²"], "method": "Plane-wave PAW DFT, on periodic slabs. Learned potentials quenched any glass and proposed the poses and paths, and r²SCAN+rVV10 refined the lowest, so it gives the structures, bond lengths and charges. The other functionals' energies are single points on those structures, with hybrids only where the slab has a gap. A lower pose or path may exist, and only a few sorts of first reaction were searched. On a layer those were up to three sorts at what is left of the surface, and one attack on the inhibitor.", "known_errors": "Such calculations failed our test of whether they predict a measured selectivity. A kinetic rule, which we fixed beforehand, turned their energies into a call of growth on one surface, on the other, or with no selectivity. It was right for 22 of 50 published cases (44%), where always saying “no selectivity” is right for 25. Of the 25 selective cases it got 6 and had 3 backwards, and it called 9 of the other 25 selective. Where all the functionals agreed it was right for 19 of 38. On 24 further cases it got 11, as does that same guess. This tests the slabs, the energies and that rule together, and says nothing of any one energy's accuracy. The simpler comparisons of rates that are given here weren't tested themselves, and neither they nor the methods' agreement should be read as a forecast of whether or where a film grows. Each surface is one small, ideal patch, which is taken to stay as it is. A rate is that of the most reactive site that was found, however scarce, so a face with few such sites can seem as reactive as one with many. Steps, grain boundaries, dirt, later reactions, the precursor's decomposition in the gas and the growth of nuclei are left out, so a ratio of first steps' rates isn't a film's selectivity. This method's transition states missed our check against measurements: r²SCAN+rVV10 put 18 of 19, mostly of small molecules on silicon and metals, lower against the gas than experiments do, and was off by 0.38 eV on average (76% of their mean size, or 3.7 decades in a rate at 250 °C), and rev-vdW-DF2 by 0.30 eV (59%). A second check judged r²SCAN+rVV10's mean errors by pass marks that we fixed beforehand. Its measurements are mostly of small molecules, and its desorptions mostly of weakly bound ones, near 200 K. The 55 free-energy barriers to desorption from metals were 22% off, mostly too high, which passes, but is no better than guessing one value for all (rev-vdW-DF2 was 30% off, mostly too low, and misses). Without Au and Ag r²SCAN+rVV10's error is 32%, which would miss. The 31 on bare oxides and graphite were 18% off, which passes (rev-vdW-DF2 was 29% off, and misses). The 20 prefactors of desorption were 1.5 decades off, mostly too high, which only just passes, but is no better than guessing one value for all. The 16 free-energy barriers to a first reaction on metals were 26% off, mostly too low, which misses (rev-vdW-DF2 was 26% off, mostly too low, and misses). The 14 free-energy barriers to a layer's decomposition on metals were 51% off, mostly too high, which misses, and is no better than guessing one value for all (rev-vdW-DF2 was 50% off, and misses). The worst was four times too high, in a perfect layer that left its fragments no free site, and 3 more layers gave no value. The 10 chances that a precursor reacts at a collision were 4.2 decades off, too high in 8, which misses, and is no better than guessing one value for all (rev-vdW-DF2 was 4.0 decades off, too high in 8, and misses). About half of those references are our estimates from the dose that saturates a face, whereas the calculation is for its best site. The 12 chances that H₂ or CH₄ reacts at a collision with a metal were 1.6 decades off, too high in 12, which passes (rev-vdW-DF2 was 1.0 decades off, too high in 10, and passes). The 43 full layers' densities were 27% off, which misses. On metals the outcome was right for 42 of 43 molecules that react on heating, and 18 of 27 that leave whole, which misses. Another 5 of its slowest cases hadn't ended. No rate was checked for a precursor of Mo, Ru or Hf, on a native oxide, or for any precursor on a layer. The SiO₂ slab isn't in its lowest form. The values here count from the slab as it was prepared, unless they say otherwise.", "definitions": "Energies are electronic ones, in eV, with no zero-point term. A binding energy, a top and a reaction energy count from the surface and the molecule apart, and are negative where they lie lower. A reaction's top is its highest saddle, or what stands in for one, and its products may lie higher still. Its barrier is that top above the whole molecule's bound state, as it's given. No barrier was searched between that state and the gas or a path's start, so the desorption barrier is taken as the binding's size. A reaction's values are those of the site where its path was followed, and its product may lie lower at another. A table of the fastest reaction's rates takes each method's own fastest at each temperature. But on a layer each reaction's way in from the gas was followed too, and gives the top where it's the harder step. A layer's loss counts from the intact layer, with any co-reactant apart. It's that of one of the better-held molecules, so a weaker one may go sooner, and the last ones later. A method that has no value for it is given r²SCAN+rVV10's in the fates. Those and the uptakes are a freshly dosed layer's, before any co-reactant. A star marks what is bound to the surface, and ·H a molecule or ligand that has taken up a hydrogen.", "rates": {"about": "Rates are by transition-state theory, from each named method's energies on r²SCAN+rVV10's structures, with a value for each temperature. The spread is the range of the methods' logarithms. rev-vdW-DF2 and optB88-vdW are close kin, so their agreement shows little. Gases are ideal, with their translation, rigid rotation, symmetry number and spin. Calculated vibrations are r²SCAN+rVV10's harmonic ones, of the whole molecule and of the surface's light atoms that it engages. A small imaginary one counts as real, and any under 50 cm⁻¹ is raised to that. Estimated vibrations come from a rule of ours, which turns a gas's rigid motions into soft vibrations and is fitted to calculated ones, so their prefactors are only typical ones. On 919 calculated states, most of them outside that fit, it misses the free energy's thermal part by 12% on average (about 13-fold in a rate at 280 °C), and by far more with bulky ligands, so it's shifted to match a like calculated state where there is one. For a bulky precursor that is bonded or reacting on an insulator's layer, that shift instead comes from fits of ours to how tightly its structure is held, made on about 4,000 calculated states. With each face left out in turn, they miss those states' thermal part by 5% on average (about threefold in a rate at 250 °C). They're less sure in the most crowded states, and at a top that is no saddle. On a conductor's layer the same fits are used, and are less sure, since they were made on insulators. They're corrected there by half of their mean miss on the clean face, for that precursor or else for others. Every site is taken to cover 0.2 nm², to match the calculated one, to ignore its neighbours and to trap each molecule that strikes it while it's empty. Desorption follows from that by detailed balance. “At once” marks a constant over kT/h, about 10¹³ s⁻¹, where this theory fails and no spread is given. A reaction's rate is how fast an unreacted site is converted for good, if that were its only reaction. A product can fall back until its by-product leaves, or until a further step uses it up, which is assumed to take a second. Only the time that a site spends unreacted is counted, so a rate can exceed that step's. A layer's group that leaves as a molecule counts as lost only once it's in the gas. An H atom that splits off an arriving molecule on a metal is assumed not to return. The rate includes the wait for a molecule, so it can't exceed the collisions, and methods that all reach that limit may still differ on the barrier. Tunnelling, other conformers and a weakly bound molecule's free gliding are left out, so the spread isn't the whole error. These are single steps on an ideal face, and not rates of growth.", "celsius": [150, 250, 350], "pressures_Pa": {"precursor": 10, "inhibitor": 100, "co-reactant": 100}}, "surfaces": {"Cu(111)": {"is": "bare Cu(111)", "work_function_eV": {"r²SCAN+rVV10": 4.93}}, "SiO₂": {"is": "amorphous SiO₂ with 4.1 OH per nm²", "note": "This is one patch of 1.5 nm² of one glass, whose sites differ from each other and from other patches'. It has strained small rings, and hollows about 5 Å deep.", "slab's_band_edges_from_the_vacuum_eV": {"r²SCAN+rVV10": {"highest_filled": -8.15, "lowest_empty": -1.93}, "HSE06-D3(BJ)": {"highest_filled": -9.09, "lowest_empty": -1.75}}}}, "precursor_on_the_clean_surfaces": {"Cu(111)": {"cell": "0.88 nm², 64 atoms before the gas, 4×4 k-points and 510 eV", "whole_molecule": {"shortest_distances_Å": {"its C to the face's Cu": 2.84}, "bader_charge_of_the_bound_molecule_e": 0.29, "binding_energy_eV": {"r²SCAN+rVV10": -1.14, "rev-vdW-DF2": -1.07, "optB88-vdW": -1.14, "spread": "0.07 eV (6%)"}, "vibrations": "calculated", "desorption": {"log10_prefactor_per_second_at_250_C": 17.0, "log10_rate_constant_per_second": {"r²SCAN+rVV10": [4.9, 7.2, 8.8], "rev-vdW-DF2": [5.7, 7.9, 9.3], "optB88-vdW": [4.9, 7.2, 8.8], "spread": [0.8, 0.7, 0.5]}}}, "fastest_reaction_by_r²SCAN+rVV10_at_250_C": {"equation": "CoCp₂ → C₁₀H₉Co* + H*, by C–H scission", "doubts": ["Some of these results are doubtful; see the notes after them."], "sort": "scission of one of its C–H bonds", "lengths_at_its_top_Å": {"C–H, parting": 1.6}, "bader_charge_of_the_gas's_atoms_at_its_end_e": -0.29, "reaction_energy_eV": {"r²SCAN+rVV10": -1.13, "rev-vdW-DF2": -0.85, "optB88-vdW": -0.84, "spread": "0.29 eV (26%)"}, "vibrations": "calculated", "log10_prefactor_per_second_at_250_C": 11.8, "notes_on_the_results": {"doubts": ["By r²SCAN+rVV10 at 250 °C its H could return within a second, so its rate holds only if that H is carried off.", "Its reaction energy is that of a lower form of the product, to which no way was calculated."]}}, "other_reactions": [{"equation": "CoCp₂ → Co(C₅H₅)* + C₅H₅*", "doubts": ["Some of these results are doubtful; see the notes after them."], "r²SCAN+rVV10": {"reaction_energy_eV": -1.71}, "notes_on_the_results": {"doubts": ["Its saddle is DFT's version of a proposed path's top, and wasn't joined to the reactants and the product, so a higher one may lie on the way.", "On its path the molecule comes near its periodic image, so the values include that contact."]}}, {"equation": "CoCp₂ → CoC₅H₅* + C₅H₅*", "no_result": "DFT followed it, but its top, its product or its rate was unsound, so its values are left out. As calculated it wasn't clearly faster than those that are given, though it might be."}]}}, "inhibitor_on_the_clean_surfaces": {"Cu(111)": {"cell": "0.88 nm², 64 atoms before the gas, 4×4 k-points and 510 eV", "whole_molecule": {"shortest_distances_Å": {"its N to the face's Cu": 2.21}, "bader_charge_of_the_bound_molecule_e": 0.06, "binding_energy_eV": {"r²SCAN+rVV10": -1.18, "rev-vdW-DF2": -0.86, "optB88-vdW": -0.96, "spread": "0.32 eV (27%)"}, "vibrations": "calculated", "desorption": {"log10_prefactor_per_second_at_250_C": 17.2, "log10_rate_constant_per_second": {"r²SCAN+rVV10": [4.3, 6.8, 8.4], "rev-vdW-DF2": [8.1, 9.8, 11.0], "optB88-vdW": [6.9, 8.9, 10.2], "spread": [3.8, 3.0, 2.6]}}}, "fastest_reaction_by_r²SCAN+rVV10_at_250_C": {"equation": "aniline → NHPh* + H*, by N–H scission", "doubts": ["Some of these results are doubtful; see the notes after them."], "sort": "scission of its N–H bond", "lengths_at_its_top_Å": {"N–H, parting": 1.62}, "bader_charge_of_the_gas's_atoms_at_its_end_e": -0.78, "reaction_energy_eV": {"r²SCAN+rVV10": -0.78, "rev-vdW-DF2": -0.26, "optB88-vdW": -0.29, "spread": "0.52 eV (67%)"}, "vibrations": "calculated", "log10_prefactor_per_second_at_250_C": 12.5, "notes_on_the_results": {"doubts": ["By r²SCAN+rVV10 at 250 °C its H could return within a second, so its rate holds only if that H is carried off.", "Its reaction energy is that of a lower form of the product, to which no way was calculated."]}}, "other_reactions": [{"equation": "aniline → C₆H₆N* + H*, by C–H scission", "r²SCAN+rVV10": {"reaction_energy_eV": -0.48}}]}, "SiO₂": {"cell": "1.45 nm², 101 atoms before the gas, 1×1 k-points and 540 eV", "whole_molecule": {"shortest_distances_Å": {"its N to the face's H": 1.73}, "bader_charge_of_the_bound_molecule_e": 0.11, "binding_energy_eV": {"r²SCAN+rVV10": -1.13, "rev-vdW-DF2": -1.03, "optB88-vdW": -1.3, "HSE06-D3(BJ)": -1.16, "ωB97M-V": -1.17, "spread": "0.27 eV (24%)"}, "vibrations": "calculated", "desorption": {"log10_prefactor_per_second_at_250_C": 17.4, "log10_rate_constant_per_second": {"r²SCAN+rVV10": [5.1, 7.5, 9.0], "rev-vdW-DF2": [6.3, 8.5, 9.9], "optB88-vdW": [3.1, 5.8, 7.7], "HSE06-D3(BJ)": [4.7, 7.2, 8.8], "ωB97M-V": [4.7, 7.1, 8.7], "spread": [3.2, 2.7, 2.2]}}}, "fastest_reaction_by_r²SCAN+rVV10_at_250_C": {"equation": "OH* + aniline → NHPh* + H₂O", "doubts": ["Some of these results are doubtful; see the notes after them."], "sort": "condensation of its N–H with the face's O–H group", "lengths_at_its_top_Å": {"N–H, parting": 1.34, "O–H, parting": 1.34, "Si–N, forming": 1.85, "H–O, forming": 1.18}, "desorption_barrier_of_the_by_product_eV": {"r²SCAN+rVV10": 0.5, "rev-vdW-DF2": 0.38, "optB88-vdW": 0.46, "HSE06-D3(BJ)": 0.39, "ωB97M-V": 0.47, "spread": "0.12 eV (24%)"}, "vibrations": "calculated", "log10_prefactor_per_second_at_250_C": 11.8, "notes_on_the_results": {"doubts": ["An approximate top stands in for its transition state, so its rate is rough.", "Its top is a saddle that a separate search of ours found, and wasn't converged again here."]}}, "other_reactions": [{"equation": "aniline → NHPh* + H*, by N–H scission, opening one of the face's Si–O bonds", "r²SCAN+rVV10": {"reaction_energy_eV": -0.46}, "notes_on_the_results": {"doubts": ["At 250 °C its product mostly falls back."]}}]}}, "inhibitor_layers": {"Cu(111)": {"form": "a layer of C₆H₆N from aniline, held by N–Cu bonds (aniline → C₆H₆N* + ½ H₂)", "height_Å": 6.4, "bonds_to_the_face": {"N–Cu": {"for_each_molecule": 2.0, "mean_Å": 2.04}}, "share_of_the_face_hidden_from_above": 1.0, "widest_opening_from_above_Å": 0.1, "widest_opening_with_one_missing_Å": 1.8, "energy_of_adding_the_first_eV": {"r²SCAN+rVV10": -0.46, "rev-vdW-DF2": -0.1, "optB88-vdW": -0.18, "spread": "0.36 eV (78%)"}, "notes_on_the_results": {"doubts": ["At 200 °C, with the inhibitor at 100 Pa and what it gives off at 0.1 Pa, this layer's free energy is about 1.2 eV a cell above that of the clean face, by r²SCAN+rVV10 and a lone molecule's thermal terms. So it would fill only with more of the inhibitor, or less of that gas."]}}, "SiO₂": {"form": "a layer of C₆H₆N from aniline, held by N–Si bonds, in place of some of the face's OH (aniline + OH* → C₆H₆N* + H₂O)", "molecules_in_the_cell": 5, "molecules_per_nm2": 3.4, "height_Å": 3.9, "bonds_to_the_face": {"N–Si": {"mean_Å": 1.7}}, "hydrogen_bonds": {"the face's O–H to its N": {"for_each_molecule": 0.2, "mean_Å": 1.78}, "its N–H to the face's O": {"for_each_molecule": 0.2, "mean_Å": 2.17}}, "share_of_the_face_hidden_from_above": 0.81, "widest_opening_from_above_Å": 3.2, "widest_opening_with_one_missing_Å": 4.3, "energy_of_adding_the_first_eV": {"r²SCAN+rVV10": 0.11, "rev-vdW-DF2": 0.12, "optB88-vdW": -0.07, "HSE06-D3(BJ)": -0.05, "ωB97M-V": 0.0, "spread": "0.19 eV (173%)"}, "notes_on_the_results": {"doubts": ["By r²SCAN+rVV10 this form wouldn't be taken up in 100 s at 100 Pa and then stay for a second, between 100 and 300 °C, so the layer may not form.", "At 200 °C, with the inhibitor at 100 Pa and what it gives off at 0.1 Pa, this layer's free energy is about 0.4 eV a cell above that of a layer of 1 molecule, by r²SCAN+rVV10 and a lone molecule's thermal terms. So it would fill only with more of the inhibitor, or less of that gas."]}}}, "precursor_on_a_full_layer": {"Cu(111)": {"note": "These take the layer as given, though r²SCAN+rVV10 doesn't show it to stay at 350 °C.", "cell": "1.48 nm², with 212 atoms in the slab and its layer, 2×2 k-points and a cutoff of 510 eV", "not_searched": ["The clean face's reaction CoCp₂ → CoC₅H₅* + C₅H₅* wasn't searched here."], "whole_molecule": {"shortest_distances_Å": {"its H to an inhibitor's H": 2.2}, "height_of_its_Co_above_the_undisturbed_layer's_highest_heavy_atom_Å": 3.7, "bader_charge_of_the_bound_molecule_e": 0.27, "binding_energy_eV": {"r²SCAN+rVV10": -0.58, "rev-vdW-DF2": -0.61, "optB88-vdW": -0.77, "spread": "0.19 eV (33%)"}, "vibrations": "estimated", "desorption": {"log10_prefactor_per_second_at_250_C": 16.5, "log10_rate_constant_per_second": {"r²SCAN+rVV10": [10.9, 12.0, 12.7], "rev-vdW-DF2": [10.5, 11.7, 12.4], "optB88-vdW": [8.6, 10.1, 11.1], "spread": [2.3, 1.9, 1.6]}}}}, "SiO₂": "It wasn't calculated, since this layer isn't shown to stay at any of these temperatures, by any of the methods."}, "precursor_on_a_layer_with_one_molecule_missing": {"Cu(111)": {"note": "These take the layer as given, though r²SCAN+rVV10 doesn't show it to stay at 350 °C.", "cell": "1.48 nm², with 199 atoms in the slab and its layer, 2×2 k-points and a cutoff of 510 eV", "not_searched": ["The clean face's reaction CoCp₂ → CoC₅H₅* + C₅H₅* wasn't searched here."], "whole_molecule": {"shortest_distances_Å": {"its H to an inhibitor's C": 2.64}, "height_of_its_Co_above_the_undisturbed_layer's_highest_heavy_atom_Å": 3.0, "bader_charge_of_the_bound_molecule_e": 0.3, "binding_energy_eV": {"r²SCAN+rVV10": -0.75, "rev-vdW-DF2": -0.77, "optB88-vdW": -0.96, "spread": "0.21 eV (28%)"}, "vibrations": "estimated", "desorption": {"log10_prefactor_per_second_at_250_C": 16.5, "log10_rate_constant_per_second": {"r²SCAN+rVV10": [8.9, 10.3, 11.3], "rev-vdW-DF2": [8.6, 10.2, 11.2], "optB88-vdW": [6.4, 8.3, 9.6], "spread": [2.5, 2.0, 1.7]}}}, "fastest_reaction_by_r²SCAN+rVV10_at_250_C": {"equation": "CoCp₂ → C₁₀H₉Co* + H*, by C–H scission", "doubts": ["Its way in between the inhibitors wasn't followed all the way from the gas, and may have a higher point.", "Some of these results are doubtful; see the notes after them."], "sort": "scission of one of its C–H bonds", "lengths_at_its_top_Å": {"C–H, parting": 1.77}, "reaction_energy_eV": {"r²SCAN+rVV10": 1.69, "rev-vdW-DF2": 2.57, "optB88-vdW": 2.24, "spread": "0.88 eV (52%)"}, "vibrations": "estimated", "log10_prefactor_per_second_at_250_C": 10.6, "notes_on_the_results": {"doubts": ["By r²SCAN+rVV10 at 250 °C its H could return within a second, so its rate holds only if that H is carried off.", "Its saddle wasn't followed down to the reactants and the products."]}}}, "SiO₂": "It wasn't calculated, since this layer isn't shown to stay at any of these temperatures, by any of the methods."}, "comparison": {"about": "These are calculated steps on ideal slabs, and no forecast of whether or where a film grows, even where the methods agree. A rule that we built on such steps called 22 of 50 published cases of selective deposition rightly (44%), where always saying “no selectivity” gets 25. What follows comes from the same states as the rates above. The precursor's uptake is how often an empty site gains it for at least a second. Where the bound molecule stays that long, every collision is assumed to count, less any that a calculated saddle before that state turns back. Otherwise it's the collisions times the chance of its likeliest reaction that leaves its central atom there. It has a range where a product can fall back or carry that atom off, or where the whole molecule, if it ignored its neighbours, would fill most sites but leaves within a second, as the further step that uses that state up takes a second or no time. Where r²SCAN+rVV10 has a by-product leave within that second, its calculated exit is the further step, and gives no range. By our own criterion the inhibitor stays where a lone molecule takes the layer's form within 100 s at 100 Pa, and then can't return to the gas within a second. A form that loses an H to a metal, or an acidic one to a bare metallic nitride's N or a metal's adsorbed O (whose hop to the metal is assumed), stays instead unless it's over 0.2 eV uphill in free energy, with that H adsorbed or gone as H₂ at 0.1 Pa, and always where we lack the H's energy. The layer is then taken to be complete, unless heat removes one of its molecules, or takes one over the top of a scission on a metal (other than a β hydrogen's), within a second, which may only thin it, and the precursor then has no rate. Nor has it where a form that wouldn't last crosses such a top, or loses one of two fragments other than H, sooner than it returns to the gas. Otherwise, where no form stays the surface is taken to be clean, though a few molecules may still break there, and where only another form does, whose layer wasn't calculated, the precursor has no rate. A layer is full by our own cut-off on what a further molecule gains, and a missing molecule's site is as it was before the inhibitor came. Further bonds, cross-links and reactions of a molecule's leftover ligands are left out, and only a few sorts of loss were searched. A form that has given off a by-product is assumed not to return, though on a hydroxylated oxide it might, by taking a neighbouring OH's proton.", "the_inhibitor's_fate": {"Cu(111)": {"note": "These leave out its decomposition, which has no calculated rate.", "r²SCAN+rVV10": ["stays but may not fill its layer", "stays only if its by-product can't return", "doesn't stay"], "rev-vdW-DF2": ["doesn't stay", "doesn't stay", "doesn't stay"], "optB88-vdW": ["doesn't stay", "doesn't stay", "doesn't stay"]}, "SiO₂": {"r²SCAN+rVV10": ["reacts too slowly to stay", "reacts too slowly to stay", "reacts too slowly to stay"], "rev-vdW-DF2": ["reacts too slowly to stay", "reacts too slowly to stay", "reacts too slowly to stay"], "optB88-vdW": ["reacts too slowly to stay", "reacts too slowly to stay", "reacts too slowly to stay"], "HSE06-D3(BJ)": ["reacts too slowly to stay", "reacts too slowly to stay", "reacts too slowly to stay"], "ωB97M-V": ["reacts too slowly to stay", "reacts too slowly to stay", "reacts too slowly to stay"]}}, "log10_of_the_precursor's_uptake_on_Cu(111)_over_that_on_SiO₂": {"without the inhibitor": {"r²SCAN+rVV10": [2.5, 1.6, 1.2], "rev-vdW-DF2": [6.7, 4.2, 2.6], "optB88-vdW": [2.2, 0.6, -0.5], "spread": [4.5, 3.6, 3.1]}}, "at_250_C": {"the inhibitor": "By r²SCAN+rVV10, on Cu(111) the inhibitor stays only if its by-product can't return, and on SiO₂ it reacts too slowly to stay. On Cu(111) the layer's form lasts only if the H that it loses is carried off. On Cu(111) the full layer's free energy is about 1.7 eV a cell above that of the clean face, with its by-product at 0.1 Pa, so it may not fill. On Cu(111) no rate is given for the layer's loss by heat or H₂. On SiO₂ the inhibitor would react in about 10^4.9 s, so a longer dose or a slightly lower barrier would leave some of it. On SiO₂ the inhibitor's own barrier is rough, as its top is no saddle. By rev-vdW-DF2 and optB88-vdW, on Cu(111) it doesn't stay.", "without the inhibitor": "By r²SCAN+rVV10, on Cu(111) the precursor is taken up by reacting (CoCp₂ → C₁₀H₉Co* + H*, by C–H scission), at about 10^1 s⁻¹. On Cu(111) that holds only if the H that it loses doesn't return. On SiO₂ the precursor is taken up by reacting (O–H* + CoCp₂ → O–Co(C₅H₅)* + CpH), at about 10^-1 s⁻¹. Its calculated uptake is at least tenfold faster on Cu(111) by r²SCAN+rVV10 and rev-vdW-DF2, but within tenfold on the two by optB88-vdW."}}, "run_times": {"about": "Measured hours of all the calculations that this pair draws on, most of which other records share. A card is a GPU.", "programs": ["dft", "dft", "PET-MAD-S 1.6.0", "simple-dftd3 1.7"], "r²SCAN+rVV10": {"core_hours": 2060.18, "card_hours": 0.27}, "rev-vdW-DF2": {"core_hours": 184.0}, "optB88-vdW": {"core_hours": 176.12}, "HSE06-D3(BJ)": {"core_hours": 21.34, "card_hours": 0.09}, "ωB97M-V": {"core_hours": 6.77, "card_hours": 0.16}, "searches, and other runs": {"core_hours": 640.39, "card_hours": 0.22}}}